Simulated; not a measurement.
{"formula": "Li3MnO4", "space_group": "Pmn2_1", "property": "relaxed structure and formation energy", "method": {"name": "r²SCAN+U (U = 1.7 eV on Mn)", "program": "dft", "known_error": "On oxides and halides with a U in our tests, it missed measured formation enthalpies by 0.03 eV per atom and volumes by 1% on average. Its competing phases and elements may have used one too. Put on one zero, their energies agreed within 0.13 meV per atom in nine of ten, but about one magnetic run in fifty ended in another state."}, "notes": ["A learned potential took the relaxation's first steps, and DFT finished it. No distortion of lower symmetry was looked for, except any that an order of spins or orbitals brings, so the crystal may be unstable against one.", "The hull is built from a list of measured and predicted phases of these elements, in the same method. Most of those were relaxed by a learned potential and then loosely by DFT, which in a few left the potential's cell as it was.", "The energies of the metals with a U, and of O₂, F₂ and Cl₂, each have a shift that is fitted to measured formation enthalpies.", "A label such as Li1 counts that element's sites, in the structure's order.", "The formation energy is relative to bcc Li, Mn's fitted energy and O₂'s fitted energy.", "In our tests on oxides, the gap in r²SCAN with a U missed measured ones by 0.5 eV on average, and was about as often too wide as too narrow.", "r²SCAN+U can choose the wrong magnetic order, or give one to a crystal that really has none."], "caution": "Some of these results are doubtful; see the notes after them.", "values": {"formation_energy_eV_per_atom": -1.989, "energy_above_hull_meV_per_atom": 60, "band_gap_eV": 2.12, "gap_is_direct": true, "least_direct_gap_eV": 2.12, "density_g_per_cm3": 2.81, "volume_Å3_per_atom": 10.32, "magnetic_order": "ferromagnetic", "kind_of_order_is_decided_in_this_method": false, "net_moment_μB_per_formula_unit": 2.0, "dimensions_of_bonding": 3, "is_polar": true, "nearest_neighbours_Å": {"Mn–O": 1.69, "Li–O": 1.92}, "neighbours": {"Li1": "4 O (1 at 1.96, 1 at 1.98 and 2 at 1.99 Å) [LiO₄ tetrahedron, angles 106 to 121°]", "Li2": "4 O (1 at 1.92, 2 at 1.95 and 1 at 1.97 Å) [LiO₄ tetrahedron, angles 107 to 114°]", "Mn": "4 O at 1.69 Å [MnO₄ tetrahedron]", "O1": "1 Mn at 1.69 Å and 3 Li (2 at 1.95 and 1 at 1.98 Å)", "O2": "1 Mn at 1.69 Å and 3 Li (2 at 1.92 and 1 at 1.96 Å)", "O3": "1 Mn at 1.69 Å and 3 Li (1 at 1.95, 1 at 1.97 and 1 at 1.99 Å)"}, "shortest_distances_of_other_pairs_Å": {"Li–Mn": 3.01, "Li–Li": 3.04}, "lowest_mixture_of_other_formulas": [{"formula": "Li2MnO3", "space_group": "C2/m", "share_of_atoms": 0.75, "formation_energy_eV_per_atom": -2.198, "structure_is_from": "the Materials Project"}, {"formula": "Li2O2", "space_group": "P6_3/mmc", "share_of_atoms": 0.25, "formation_energy_eV_per_atom": -1.602, "structure_is_from": "the Materials Project"}], "energy_above_that_mixture_meV_per_atom": 60}, "structure": {"cell": {"a": 6.254, "b": 5.373, "c": 4.915}, "sites": [["Li", "2a", 0, 0.162, 0], ["Li", "4b", 0.2476, 0.3296, 0.4992], ["Mn", "2a", 0, 0.8282, 0.4915], ["O", "2a", 0, 0.1277, 0.5982], ["O", "2a", 0, 0.8239, 0.1471], ["O", "4b", 0.223, 0.6795, 0.6006]], "relaxed_in": "r²SCAN+U (U = 1.7 eV on Mn)", "before_relaxation": {"source": "a calculated one from the Materials Cloud three-dimensional crystals database, as copied in the data set Massive Atomic Diversity", "space_group": "Pmn2_1", "cell": {"a": 6.246, "b": 5.368, "c": 4.907}, "sites": [["Li", "2a", 0, 0.1615, 0], ["Li", "4b", 0.2476, 0.3295, 0.499], ["Mn", "2a", 0, 0.8283, 0.4916], ["O", "2a", 0, 0.128, 0.5978], ["O", "2a", 0, 0.8239, 0.1468], ["O", "4b", 0.2233, 0.6795, 0.6001]]}}, "notes_on_the_results": {"notes": ["Through its 4 O, each Li shares corners with 8 Li (Li–O–Li 100 to 110°) and 4 Mn. Through its 4 O, Mn shares corners with 12 Li.", "Another structure of this formula, one from the Materials Project in space group I-43m, lies 41 meV per atom above the crystal.", "The relaxed crystal is itself among the listed phases, one built by analogy with a form of Li₃VO₄.", "The magnetic order is undecided, since the lowest states are too close to rank with confidence.", "The gap depends on the order: in r²SCAN+U and on the same k-points, another state, with opposed spins and no net moment, has a gap that is 0.32 eV wider.", "Occupations of the d shells' natural orbitals, out of 1 for each spin, with U = 1.7 eV on Mn: Mn, majority 0.99 × 2, 0.48 × 3 and minority 0.38 × 3, 0.25 × 2.", "The electrons with a U may settle in several states, and this is the lowest that a search found in this cell.", "The band gap is direct, at Γ. Both edges of the gap belong to the majority spin. The valence bands are as high at a point near k = (0.33, 0.5, 0), to within 0.01 eV. Here k is in the reciprocal axes of the conventional cell."]}, "run_times": {"relaxation_and_ground_state": ["r²SCAN+U single point, 11 runs: from 9 s (16 atoms, 72 k-points, light settings) to 27 s (32 atoms, 36 k-points, spin-polarised, light settings) on 4 vCPUs (AMD EPYC), summing to 3.2 min.", "r²SCAN+U single point, 8 runs (spin-polarised): from 9 s (32 atoms, 32 k-points, light settings) to 26 s (32 atoms, 120 k-points) on 16 vCPUs (AMD EPYC), summing to 1.8 min.", "r²SCAN+U search for the lowest filling of the orbitals, 2 runs (16 atoms, 3×3×3 k-mesh, spin-polarised, light settings): 15 to 16 s each on 4 vCPUs (AMD EPYC).", "r²SCAN+U relaxation (16 atoms, 72 k-points, spin-polarised, 5 steps): 15 s on 16 vCPUs (AMD EPYC).", "r²SCAN+U single point with band energies, 3 runs (16 atoms, 240 k-points, spin-polarised): from 16 s (bands at 11 k-points) to 21 s (bands at 92 k-points) on 16 vCPUs (AMD EPYC), summing to 53 s.", "Together these used 62 vCPU-minutes."]}}